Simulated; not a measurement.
{"formula": "Rb2Ac2NpS6", "space_group": "C2/m", "property": "Mössbauer parameters", "of": {"nucleus": "237Np"}, "method": {"name": "r²SCAN+rVV10", "program": "dft", "known_error": "In our tests its isomer shifts missed 6 measured ones by 6 mm/s on average, of a range of 92."}, "notes": ["The parameters are for atoms at rest. They are calculated with harder PAW data than usual. Velocities are for the γ ray of 59.54 keV. The coupling is eQVzz, for the ground level's tabulated quadrupole moment Q of +3886 mb (Stone, IAEA, INDC(NDS)-0833, 2021).", "The isomer shift is against NpAl₂, from the density at the nucleus by a straight line that is fitted to the measured shifts of 6 sites. So few sites, of which only one is in a metal, make the known error itself unsure. The one of Np(VI) was missed by 16 mm/s when it was left out of the fit. We haven't compared this nucleus's calculated couplings with measured ones.", "Spin–orbit coupling is left out, which can move the gradients at and beside Np. In our tests it moved some heavy elements' by next to nothing, and Bi's in Bi₂Se₃ by over half.", "The gradients are those of the magnetic state, whose order, uneven filling of the orbitals or slight distortion can give a site a gradient or an asymmetry that the structure's symmetry forbids.", "The remaining notes are on the crystal's structure and ground state.", "A partly filled 5f shell has several states in r²SCAN, and a calculation can end in one that is up to 0.1 eV per atom above the lowest, with another gap and another ranking of the magnetic orders.", "The ground state's moments on neptunium are the spins alone, without the orbital moments that spin–orbit coupling brings. The real moments on neptunium, and their order, may be quite different, or they may vanish.", "r²SCAN puts the filled 5f levels of neptunium too high and the empty ones too low, so the real gap may be much wider than r²SCAN's.", "With spin–orbit coupling a gap in r²SCAN+rVV10 is usually too narrow, so it needn't be nearer the real one than the gap without.", "r²SCAN+rVV10 can choose the wrong magnetic order, or give one to a crystal that really has none."], "caution": "The crystal's structure or ground state is in some doubt; see the notes after the results.", "structure": {"cell": {"a": 7.511, "b": 12.801, "c": 8.065, "beta": 108.03}, "sites": [["Rb", "4g", 0, 0.1707, 0], ["Ac", "4h", 0, 0.335, 0.5], ["Np", "2c", 0, 0, 0.5], ["S", "4i", 0.2359, 0, 0.3049], ["S", "8j", 0.2182, 0.1558, 0.6942]], "relaxed_in": "r²SCAN+rVV10", "starting_structure": "a calculated one from the Alexandria database"}, "values": {"sites": {"Np": {"isomer_shift_mm_per_s": -3, "quadrupole_coupling_mm_per_s": null}}}, "ground_state": {"method": "r²SCAN+rVV10", "program": "dft", "energy_above_hull_meV_per_atom": 70, "magnetic_order": "ferromagnetic", "kind_of_order_is_decided_in_this_method": false}, "notes_on_the_results": {"notes": ["At Np the calculation gives a quadrupole coupling eQVzz of +24.97 mm/s, from Vzz = +12.8 at 66° to its shortest bond (to S) and η = 0.39, with Vzz in 10²¹ V/m².", "No quadrupole coupling is given as a value, since the f shell may be partly filled, and this calculation can't be relied on for which of its orbitals are filled.", "No hyperfine field is given, since at Np it usually comes mostly from the 5f electrons' orbital moment, which needs spin–orbit coupling.", "The remaining notes are on the crystal's structure and ground state.", "The magnetic order is undecided, since the lowest states are too close to rank with confidence. The spins lie 7.4 Å or more apart and hardly couple, so they would be paramagnetic at all but the lowest temperatures.", "The gap depends on the order: in r²SCAN+rVV10 and on the same k-points, another state, with opposed spins and no net moment, has a gap that is 0.08 eV wider."]}, "run_times": {"this_property": ["r²SCAN+rVV10 single point with electric field gradients (11 atoms, 144 k-points, spin-polarised, 800 eV cutoff): 5.5 min on 16 vCPUs (Intel Xeon)."]}}